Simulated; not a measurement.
{"formula": "ScMn2CP", "space_group": "Cmcm", "property": "magnetic ground state among collinear orders", "method": {"name": "r²SCAN", "program": "dft", "known_error": "On metals of V to Ni other than oxides and halides in our tests, it told rightly whether a magnet has a net moment or is an antiferromagnet in 82 of 96, made strong magnets' net moments 14% too large on average, and gave moments to 13 of 22 that have no magnetic order. Its competing phases and elements may have used any of our builds. Put on one zero, their energies agreed within 0.13 meV per atom in nine of ten, but about one magnetic run in fifty ended in another state."}, "notes": ["The moments are spins alone, and a site's is that within a sphere whose radius is about 0.4 of its atom's shortest bond.", "Plain r²SCAN's moments in the antiferromagnetic metals that we tested were about right where the measured ones are large, but 1 to 2 μB too high where those are about 2 μB or less. Plain r²SCAN also gives moments, small or large, to many metals that have no magnetic order."], "caution": "Some of these results are doubtful; see the notes after them.", "values": {"magnetic_order": "antiferromagnetic", "kind_of_order_is_decided_in_this_method": true, "net_moment_μB_per_formula_unit": 0.0, "site_moments_μB": {"Mn": [1.96, -1.96]}, "list_of_orders": [{"order": "the ground state's order (spins opposed in all of the Mn–Mn pairs at 2.61 Å, all at 2.66 Å and all at 3.65 Å)", "energy_meV_per_magnetic_atom": -54}, {"order": "spins opposed in none of the Mn–Mn pairs at 2.61 Å, none at 2.66 Å and all at 3.65 Å", "energy_meV_per_magnetic_atom": -34}, {"order": "spins opposed in all of the Mn–Mn pairs at 2.61 Å, none at 2.66 Å and all at 3.65 Å", "energy_meV_per_magnetic_atom": -21}, {"order": "parallel spins (1.5 μB on Mn)", "energy_meV_per_magnetic_atom": 0}]}, "structure": {"cell": {"a": 3.464, "b": 10.774, "c": 6.774}, "sites": [["Sc", "4c", 0, 0.4654, 0.25], ["Mn", "8f", 0, 0.1659, 0.0538], ["C", "4a", 0, 0, 0], ["P", "4c", 0, 0.7364, 0.25]], "relaxed_in": "r²SCAN", "starting_structure": "a calculated one from the Alexandria database"}, "ground_state": {"method": "r²SCAN", "program": "dft", "energy_above_hull_meV_per_atom": 58}, "notes_on_the_results": {"notes": ["By their coarse meshes of k-points, the list's energies can be several meV off.", "Spins are opposed in all of the Mn–Mn pairs at 2.61 Å and in all at 2.66 Å.", "This is the lowest state found from 28 collinear starts. The list's distances and energies, per Mn, are from rougher runs with fewer k-points, on one structure close to the final one. With the two compared states relaxed and with the full k-points, this state lies 20 meV per Mn below parallel spins. The list leaves out further states, from +5.3 up."]}}